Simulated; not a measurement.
{"formula": "InAlAs2", "space_group": "R3m", "property": "point defect", "of": {"defect": "Al vacancy"}, "method": {"name": "HSE06 supercell at one k-point, with the atoms held where r²SCAN+rVV10 left them after a search in PBEsol, and corrected for its size", "program": "VASP 6.6.1, with our DFT code for the band gap and the permittivities, and pydefect 0.10.1 for the correction", "known_error": "This sort of defect wasn't checked systematically, but donors' levels deeper than 0.1 eV were 0.3 eV from measured ones on average, and anion vacancies' 0.5 eV."}, "notes": ["Charges from +1 to −3 were calculated, in a supercell of 48 atoms whose images lie 11.0 Å apart. There, at one mean-value k-point, away from Γ, VASP relaxed 19 defect structures with PBEsol, and then, with r²SCAN+rVV10, the best at each charge that the defect held. A relaxation stops, often at its first step in the second functional, once it is predicted to gain under 4 meV more in the first or 8 meV in the second, and that gain is counted. One that runs out of steps may have up to 50 meV left. The size correction (after Kumagai and Oba) uses a static permittivity of 12.2.", "At a charge of −1 or above, the vacancy's holes can bond the anions around it in many ways. So further starting structures brought those anions together, or moved one towards the empty site. The most promising new structures, if any, were also relaxed in r²SCAN+rVV10, and count where it finds them clearly lower. A still lower one isn't ruled out."], "caution": "Some of these results are doubtful; see the notes after them.", "values": {"host_band_gap_eV": 1.38, "stable_charges": null, "transition_levels": [{"charges": "+1/0", "above_valence_band_eV": null, "below_conduction_band_eV": null}, {"charges": "0/-3", "above_valence_band_eV": null, "below_conduction_band_eV": null}]}, "structure": {"cell": {"a": 4.149, "c": 20.368}, "sites": [["In", "3a", 0, 0, 0], ["Al", "3a", 0, 0, 0.4989], ["As", "3a", 0, 0, 0.1293], ["As", "3a", 0, 0, 0.6186]], "relaxed_in": "r²SCAN+rVV10", "starting_structure": "a guess, made by putting other elements into another crystal's structure, and relaxing or resizing it with learned potentials"}, "ground_state": {"method": "r²SCAN+rVV10", "program": "our DFT code", "energy_above_hull_meV_per_atom": 25, "magnetic_order": "none"}, "notes_on_the_results": {"notes": ["VASP then ran HSE06 on four of the defect's structures and on the perfect cell, with the atoms held. Those are the states that were stable in r²SCAN or might become so, and the hybrid hasn't tested any other charge. The valence-band top is the perfect cell's highest level, moved by r²SCAN's step from its k-point to the true top, and the gap of 1.4 eV is HSE06's by our DFT code.", "As the Fermi level rises through the gap, the defect's charge seems to go from +1 to 0, then −3. (+1/0) isn't settled, and came out 0.58 eV above the valence-band top and 0.80 eV below the conduction-band bottom. (0/−3) isn't settled: at a charge of −2, no state was found that holds its hole, but with a calculated band mass of 0.42 free-electron masses that would be bound too tightly for a hydrogen-like model. Whatever that state's energy, the charges −1 and −3 cross 0.78 eV above the valence-band top and 0.60 eV below the conduction-band bottom. The charge of 0 may not be stable at all, since the state at a charge of −2 may lie lower.", "Counting from the valence-band top, the study from r²SCAN+rVV10's energies, in the same gap, has (+1/0) at 0.47 eV; (0/−3) unsettled at 0.73 eV.", "At a charge of −3, its 4 nearest As (at first 2.44 to 2.51 Å away) move by 0.1 to 0.4 Å inwards. At a charge of 0, with one unpaired electron and 47% of the atoms' spin on two In, one As atom nearby moves 2.3 Å, into the empty site, and then has 3 As at 2.53 to 2.57 Å. At a charge of +1, one As atom nearby moves 2.3 Å, into the empty site, and then has 3 As at 2.53 to 2.56 Å.", "These further numbers aren't settled. By HSE06's own states, at +1, 0, −1 and −3, (0/−3) lies 0.58 eV below the conduction-band bottom.", "No charge more positive than +1 was calculated, though one was stable low in the gap for most such vacancies that we took further, so a level may be missing. At a charge of 0 and +1 it has in effect become As on Al's site beside a vacancy of As. No barrier to that change was calculated, so a plain vacancy may persist, with other levels. Only the nearest neighbours are listed, so longer bonds may be left out.", "The remaining notes are on the crystal's structure and ground state.", "The crystal lies 25 meV per atom above another structure of this formula, one from Alexandria in space group I-42d.", "At its size, the gap in r²SCAN+rVV10 is typically 20 to 40% too narrow, by our tests, and can be under half the real one."]}, "run_times": {"this_property": ["Our DFT code, r²SCAN single point, 2 runs (4 atoms): 5 s (108 k-points) and 5 s (392 k-points) on 4 vCPUs (AMD EPYC).", "Our DFT code, r²SCAN single point with band energies, 3 runs (4 atoms): from 5 s (108 k-points, bands at 68 k-points) to 6 s (196 k-points, bands at 4 k-points) on 4 vCPUs (AMD EPYC), summing to 17 s.", "Our DFT code, HSE06 single point with band energies (4 atoms, 196 k-points, bands at 1 k-point): 26 s on 16 vCPUs (AMD EPYC).", "Our DFT code, r²SCAN DFPT Γ-point phonons, permittivity and Born charges with their ground state (4 atoms, 256 k-points, 1,372-point k-mesh for the density and further k-points of its own for the field's response): 38 s on 16 vCPUs (AMD EPYC).", "pydefect, finite-size charge corrections, 24 runs: 2 to 3 s each on 4 vCPUs, summing to 51 s.", "Its runs, timed or not, include those on the perfect crystal, and the semilocal search for the defect's structures."]}}